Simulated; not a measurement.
{"formula": "Cs3SbS4", "space_group": "Pnma", "property": "electronic permittivity and Born charges", "method": {"name": "HSE06 perturbation theory, with the ions held, on the structure from r²SCAN+rVV10", "program": "dft", "known_error": "In our tests of HSE06 on 19 crystals without moments, the electronic permittivity was typically 2% from the measured one, and at worst 35% too low."}, "notes": ["The indices and the reflectance, at normal incidence, hold well below the gap and above the vibrations, and the polarisability is by Clausius and Mossotti's relation. A single permittivity is a mean over directions, and the single index and the reflectance follow from the mean electronic permittivity. The principal indices are listed lowest first, and the birefringence is their spread.", "Tensors have x along a and y in the plane of a and b, and a Born tensor is that of the atom at its site's listed position, with a row for each direction of the field. An element's sites are numbered in the structure's order.", "The structure's stability wasn't tested in HSE06.", "The values leave out spin–orbit coupling.", "The remaining notes are on the crystal's structure and ground state.", "The gap in r²SCAN+rVV10 is typically 20 to 30% too narrow, by our tests."], "caution": "Some of these results are doubtful; see the notes after them.", "values": {"electronic_permittivity": 3.49, "refractive_index": 1.87, "principal_refractive_indices": [1.859, 1.872, 1.873], "birefringence": 0.014, "reflectance_below_the_gap": 0.092, "electronic_polarisability_Å3_per_formula_unit": 31.0, "electronic_permittivity_tensor": [[3.5, 0, 0], [0, 3.51, 0], [0, 0, 3.46]], "born_charges_e": [{"site": "Cs1", "mean": 1.43, "tensor": [[1.54, 0, -0.01], [0, 1.2, 0], [-0.11, 0, 1.54]]}, {"site": "Cs2", "mean": 1.26, "tensor": [[1.22, -0.17, 0], [-0.02, 1.37, -0.05], [-0.07, -0.09, 1.18]]}, {"site": "Sb", "mean": 2.67, "tensor": [[2.61, 0, -0.05], [0, 2.77, 0], [-0.03, 0, 2.64]]}, {"site": "S1", "mean": -1.71, "tensor": [[-2.2, 0, -0.37], [0, -1.4, 0], [-0.31, 0, -1.53]]}, {"site": "S2", "mean": -1.67, "tensor": [[-1.31, 0, 0.08], [0, -1.35, 0], [0.08, 0, -2.35]]}, {"site": "S3", "mean": -1.62, "tensor": [[-1.54, -0.33, -0.18], [-0.41, -1.98, -0.29], [-0.14, -0.3, -1.33]]}]}, "structure": {"cell": {"a": 9.886, "b": 11.59, "c": 9.983}, "sites": [["Cs", "4c", 0.1503, 0.25, 0.0889], ["Cs", "8d", 0.0461, 0.5403, 0.2973], ["Sb", "4c", 0.2253, 0.25, 0.5208], ["S", "4c", 0.0081, 0.25, 0.4247], ["S", "4c", 0.2026, 0.25, 0.7541], ["S", "8d", 0.1606, 0.5823, 0.9572]], "relaxed_in": "r²SCAN+rVV10", "starting_structure": "a measured one from the Crystallography Open Database"}, "ground_state": {"method": "r²SCAN+rVV10", "program": "dft", "energy_above_hull_meV_per_atom": 0, "magnetic_order": "none"}, "notes_on_the_results": {"notes": ["Those differ slightly, which adds to the error of any difference between the runs, and can by itself fail a check.", "The field's k-mesh was a little too coarse. So HSE06's response is corrected by two thirds of the change that r²SCAN shows from that mesh to a converged one, since HSE06's electronic permittivity changed by about that share in our tests. Uncorrected, the mean electronic permittivity is 3.44.", "The remaining notes are on the crystal's structure and ground state.", "Learned potentials relaxed some other structures of this formula and put them higher, and DFT didn't calculate them, so one may still be lower."]}, "run_times": {"this_property": ["HSE06 single point (32 atoms, 4 k-points): 42 s on 16 vCPUs (Intel Xeon).", "HSE06 DFPT permittivity and Born charges with their ground state (32 atoms, 4 k-points): 28 min on 32 vCPUs (Intel Xeon).", "r²SCAN DFPT permittivity and Born charges with their ground state (32 atoms, 4 k-points): 6.1 min on 16 vCPUs (Intel Xeon).", "r²SCAN DFPT permittivity and Born charges with their ground state (32 atoms, 3×3×3 k-mesh, further k-points of its own for the field's response): 44 s on 16 vCPUs (AMD EPYC).", "Together these used 17 vCPU-hours."]}}